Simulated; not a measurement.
{"material": "amorphous Si₆₆Al₃₄ oxynitride with 40% N", "family": "silicate glasses and oxynitrides", "design": {"base": "Si", "second": "Al", "second_percent": 34, "third": null, "third_percent": 0, "fourth": null, "fourth_percent": 0, "nitrogen": 40}, "nominal_atomic_percent": {"Al": 13.47, "N": 24.16, "O": 36.24, "Si": 26.14}, "method": "One cell of this glass, which learned potentials quenched from the melt and DFT then relaxed. One cell's values scatter about the glass's. Springs kept the hot anions from pairing. So fast a quench leaves more disorder than a real glass has, and the composition may really crystallise or unmix. VASP then calculated the cells in r²SCAN+rVV10 at one k-point, without spin. A cell counts as relaxed if no force is over 0.15 eV/Å. A learned potential proposes how the ions follow a strain or a field, and directions in which it slides are pinned. That can leave one cell's modulus a fifth too high. The moduli are Voigt's averages, an upper bound. Neighbours are counted within 1.32 times the cation's usual distance to its three nearest anions, and their means are over the cations. The mean bond length averages each kind of bond's median. The formation energy is from the elements' crystals and molecules, whose runs had their own cutoff and k-meshes, with no correction. The electrons' responses are plain r²SCAN's. The spectrum is of independent electrons on a finer mesh, with the empty bands raised by HSE06's shift. Tauc's line is fitted where α is 30,000 to 200,000 per cm, and no gap is given where it ends well below the cells' lowest transitions. The index is at 633 nm, from ε∞ in a finite field, with that spectrum's dispersion.", "check_against_measurements": {"summary": "Against measurements on dense films and bulk glasses of oxides and oxynitrides, this method's mean error, and its root-mean-square error in a change, were: density 1% low and 5% (45 cases); Young's modulus 18% low and 21% (29 cases); index 1% high and 3% (34 cases); dielectric constant κ 3% low and 37% (76 cases); Tauc gap 13% low and 23% (31 cases, and 1 with no value). Over amorphous materials of all sorts, they were 1% high and 2% for 50 bond lengths, and 1% high and 13% for 53 coordination numbers. No formation energy or thermal conductivity was compared.", "properties": {"density": {"bar": "met", "least_change_taken_as_resolved": "12%"}, "Young's modulus": {"bar": "missed, with an error in a change of 21% (23% among films), against a bar of 11% and 64% for predicting no change", "least_change_taken_as_resolved": "26%"}, "refractive index": {"bar": "missed, with an error in a change of 4.1% among films, against a bar of 3.5% and 19% for predicting no change", "least_change_taken_as_resolved": "7%"}, "dielectric constant κ": {"bar": "missed, with an error in a change of 37% (45% among films), against a bar of 15% and 90% for predicting no change", "least_change_taken_as_resolved": "57%"}, "Tauc gap": {"bar": "missed, with an error in a change of 23%, against a bar of 9% and 39% for predicting no change", "least_change_taken_as_resolved": "26%"}, "mean bond length": {"bar": "missed, with an error in a change of 2.7% among films, against a bar of 2% and 22% for predicting no change", "least_change_taken_as_resolved": "4%"}, "mean coordination number": {"bar": "missed, with an error in a change of 13% (15% among films), against a bar of 10% and 69% for predicting no change", "least_change_taken_as_resolved": "17%"}}}, "atoms_in_the_cell": {"Al": 13, "N": 25, "O": 36, "Si": 27}, "density_g_per_cm3": 2.816, "youngs_modulus_gpa": 145.832, "mean_coordination": 4.025, "mean_bond_length_angstrom": 1.731, "formation_energy_ev_per_atom": -2.151, "static_dielectric_constant": 6.948, "refractive_index": 1.761, "tauc_gap_ev": 5.163, "bulk_modulus_gpa": 98.129, "shear_modulus_gpa": 58.225, "electronic_dielectric_constant": 3.04, "hse06_gap_between_levels_at_gamma_ev": 4.312, "failures": [], "structure_from_the_learned_potential": {"cubic_cell_side_angstrom": 10.649, "positions_angstrom": {"Al": [[6.326, 7.333, 3.701], [5.336, 1.73, 3.07], [2.934, 10.043, 0.674], [4.882, 7.055, 7.122], [3.396, 4.431, 9.071], [8.613, 10.319, 9.755], [9.15, 5.48, 3.889], [10.318, 3.414, 1.901], [0.376, 10.289, 0.749], [6.422, 10.0, 7.189], [6.295, 4.134, 3.384], [6.128, 1.741, 5.897], [7.861, 7.918, 8.201]], "N": [[9.328, 3.701, 0.397], [1.177, 1.113, 3.664], [5.967, 2.902, 7.348], [6.583, 4.672, 0.117], [7.35, 5.096, 6.63], [6.566, 7.843, 6.837], [9.884, 5.147, 5.595], [4.603, 5.448, 6.074], [5.047, 0.41, 8.09], [3.57, 1.312, 3.097], [5.068, 5.503, 8.487], [1.828, 0.776, 0.894], [2.831, 9.723, 4.93], [3.507, 2.82, 8.291], [6.067, 2.702, 4.413], [9.512, 3.829, 8.185], [4.038, 8.748, 7.11], [3.832, 4.468, 0.223], [2.123, 0.44, 7.994], [3.63, 9.408, 9.773], [2.213, 6.227, 1.718], [7.878, 6.705, 4.391], [4.876, 6.997, 0.197], [0.862, 5.822, 7.575], [9.098, 7.292, 7.052]], "O": [[0.279, 2.084, 9.384], [7.514, 0.65, 6.477], [5.282, 5.71, 3.487], [8.829, 2.699, 5.883], [10.086, 0.688, 7.293], [0.086, 4.932, 2.901], [2.862, 4.595, 3.842], [8.44, 1.435, 9.724], [7.946, 4.555, 2.64], [5.366, 2.312, 10.121], [4.357, 9.314, 1.541], [10.522, 6.815, 9.983], [1.536, 8.834, 0.812], [2.578, 6.54, 9.719], [1.412, 4.424, 9.366], [0.73, 7.75, 5.685], [6.291, 0.445, 2.398], [1.38, 8.435, 3.29], [1.232, 2.982, 6.997], [9.601, 2.28, 2.919], [7.713, 9.641, 8.443], [3.063, 1.655, 5.739], [6.715, 8.385, 2.41], [10.324, 7.399, 1.841], [1.562, 3.297, 1.947], [8.945, 8.85, 0.089], [7.182, 7.0, 9.468], [8.416, 6.285, 0.881], [10.525, 10.288, 9.642], [9.457, 0.366, 4.747], [5.422, 10.605, 5.559], [6.281, 9.52, 0.141], [5.122, 8.22, 4.582], [2.951, 6.952, 4.669], [9.973, 10.5, 2.093], [5.524, 3.193, 1.984]], "Si": [[1.244, 7.668, 1.921], [9.407, 2.74, 9.596], [4.875, 8.684, 10.614], [10.48, 6.583, 6.43], [5.285, 3.604, 0.434], [6.063, 9.674, 1.794], [9.465, 7.4, 0.471], [2.638, 0.722, 4.457], [5.996, 6.031, 9.871], [8.071, 4.726, 0.925], [2.114, 1.638, 2.29], [1.965, 8.235, 4.76], [3.636, 10.056, 8.211], [1.767, 4.824, 2.681], [5.762, 4.575, 7.062], [9.036, 1.106, 6.122], [3.426, 6.09, 0.463], [0.542, 4.116, 7.91], [5.042, 2.057, 8.511], [8.805, 4.172, 6.607], [3.935, 5.664, 4.565], [10.166, 0.841, 3.368], [1.087, 6.11, 9.225], [0.513, 0.684, 8.53], [4.403, 9.323, 5.495], [2.528, 1.99, 7.23], [7.739, 6.758, 6.085]]}}, "structure_relaxed_by_dft": {"cubic_cell_side_angstrom": 10.627, "positions_angstrom": {"Al": [[6.313, 7.315, 3.676], [5.338, 1.732, 3.07], [2.936, 10.026, 0.678], [4.859, 7.028, 7.115], [3.38, 4.4, 9.062], [8.581, 10.31, 9.751], [9.128, 5.474, 3.884], [10.281, 3.409, 1.915], [0.383, 10.278, 0.739], [6.421, 9.961, 7.168], [6.29, 4.13, 3.381], [6.121, 1.729, 5.891], [7.859, 7.917, 8.197]], "N": [[9.324, 3.71, 0.397], [1.177, 1.099, 3.635], [5.971, 2.88, 7.351], [6.57, 4.646, 0.101], [7.327, 5.082, 6.626], [6.546, 7.846, 6.841], [9.857, 5.142, 5.59], [4.592, 5.432, 6.057], [5.034, 0.387, 8.063], [3.573, 1.315, 3.081], [5.037, 5.491, 8.468], [1.836, 0.79, 0.862], [2.828, 9.704, 4.914], [3.505, 2.794, 8.281], [6.053, 2.705, 4.417], [9.497, 3.839, 8.172], [3.998, 8.706, 7.084], [3.823, 4.458, 0.235], [2.114, 0.429, 7.964], [3.624, 9.379, 9.754], [2.206, 6.222, 1.73], [7.845, 6.68, 4.391], [4.878, 6.982, 0.21], [0.86, 5.825, 7.562], [9.074, 7.29, 7.035]], "O": [[0.288, 2.091, 9.354], [7.499, 0.636, 6.454], [5.268, 5.7, 3.46], [8.809, 2.69, 5.875], [10.069, 0.688, 7.27], [0.081, 4.935, 2.908], [2.865, 4.568, 3.833], [8.425, 1.445, 9.718], [7.937, 4.537, 2.64], [5.345, 2.281, 10.115], [4.364, 9.305, 1.546], [10.487, 6.784, 9.972], [1.536, 8.819, 0.802], [2.561, 6.558, 9.726], [1.433, 4.422, 9.341], [0.725, 7.744, 5.676], [6.305, 0.46, 2.39], [1.365, 8.434, 3.282], [1.238, 2.988, 6.965], [9.566, 2.269, 2.926], [7.708, 9.639, 8.423], [3.065, 1.648, 5.721], [6.724, 8.369, 2.395], [10.29, 7.39, 1.847], [1.546, 3.292, 1.948], [8.913, 8.828, 0.079], [7.169, 6.98, 9.441], [8.373, 6.278, 0.899], [10.492, 10.272, 9.623], [9.44, 0.34, 4.736], [5.409, 10.58, 5.539], [6.281, 9.517, 0.133], [5.11, 8.188, 4.564], [2.93, 6.928, 4.635], [9.942, 10.476, 2.07], [5.522, 3.189, 1.988]], "Si": [[1.234, 7.662, 1.916], [9.395, 2.751, 9.575], [4.874, 8.666, 10.59], [10.454, 6.578, 6.419], [5.272, 3.586, 0.439], [6.071, 9.663, 1.791], [9.427, 7.383, 0.477], [2.639, 0.722, 4.434], [5.982, 6.011, 9.848], [8.05, 4.714, 0.921], [2.12, 1.638, 2.265], [1.959, 8.224, 4.749], [3.618, 10.017, 8.188], [1.761, 4.814, 2.681], [5.743, 4.549, 7.049], [9.019, 1.096, 6.101], [3.422, 6.083, 0.474], [0.548, 4.116, 7.887], [5.037, 2.028, 8.501], [8.783, 4.164, 6.597], [3.929, 5.65, 4.548], [10.141, 0.827, 3.357], [1.09, 6.11, 9.208], [0.511, 0.684, 8.511], [4.394, 9.294, 5.477], [2.523, 1.982, 7.21], [7.709, 6.75, 6.083]]}}, "run_times": ["melt and quench on the learned potential PET-MAD-S 1.6 (with VASP's single points, to correct its pressure), 6 runs (96 to 101 atoms): 6,258 to 6,812 s each on 4 vCPUs (AMD EPYC).", "r²SCAN+rVV10 relaxation in VASP, 6 runs (96 to 101 atoms): 165 to 304 s each on 16 vCPUs (AMD EPYC, Intel Xeon).", "r²SCAN response to a field in VASP, 4 runs (96 to 101 atoms): 549 to 2,067 s each on 16 vCPUs (Intel Xeon).", "r²SCAN+rVV10 force constants in VASP, 4 runs (96 to 101 atoms): 495 to 733 s each on 16 vCPUs (AMD EPYC, Intel Xeon).", "r²SCAN+rVV10 elastic constants in VASP, 6 runs (96 to 101 atoms): 492 to 875 s each on 16 vCPUs (AMD EPYC, Intel Xeon).", "HSE06 levels in VASP, 4 runs (96 to 101 atoms): 76 to 112 s each on 16 vCPUs (AMD EPYC, Intel Xeon).", "r²SCAN optical spectrum in VASP, 4 runs (96 to 101 atoms): 282 to 618 s each on 16 vCPUs (AMD EPYC, Intel Xeon)."]}